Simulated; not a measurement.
{"series": "recombinative desorption, as the top layers change (reaction: Cl* + H* → HCl(g); crystal: Si; face: (001)-2×1; cover of the other sites: H; site: neighbouring atoms of two dimers in one row)", "what_changes": "the top layers", "about": "These values are gathered from the members' own records, and the series may have further members that aren't given here. A pair of members is compared in the methods that have both. The methods disagree on it if two put it in opposite orders, each by more than any stated margin, and it's otherwise too close to tell if one is within that margin. Signs are counted likewise. A percentage is null where the mean size is within the margin. Agreement between methods doesn't show that they're right.", "quantities": [{"quantity": "the barrier from the lowest earlier minimum on the surface to the saddle, in eV", "methods_and_checks": [{"for": ["the crystal's own, at neighbouring atoms of two dimers in one row (Si–Cl and Si–H)", "with its top layer of Ge, at neighbouring atoms of two dimers in one row (Ge–Cl and Ge–H)"], "about": "Plane-wave PAW DFT on slabs in the DFT code, with no zero-point terms. A learned potential proposed the structures, r²SCAN+rVV10 converged them, and any other method is a single point on those. This sort of step missed our check against measurements. Against 6 measured barriers to the desorption of H₂ from Si, Ge and diamond, and of HCl and HBr from Ge, with zero-point terms added and the lowest of our mechanisms for each, r²SCAN+rVV10 was off by 0.33 eV on average (15% of their mean size), and too high in 4. On the same structures the error was 0.34 eV (15%) in HSE06-D3(BJ), 0.43 eV (19%) in rev-vdW-DF2, 0.49 eV (21%) in RPBE. Of 8 differences over 0.3 eV between those cases, r²SCAN+rVV10 had the right sign in 8, and was off by 0.63 eV (39%) on average. Most of the references rest on desorption peaks with an assumed prefactor, and are uncertain by about 15%. The largest misses, on diamond, are each for one mechanism. RPBE has no dispersion term, so can put a state that dispersion binds, as it does a large adsorbed molecule, far too high. The methods' agreement is therefore also counted without it."}, {"for": ["with its top three layers of Ge, at neighbouring atoms of two dimers in one row (Ge–Cl and Ge–H)", "with its top two layers of Ge, at neighbouring atoms of two dimers in one row (Ge–Cl and Ge–H)"], "about": "Plane-wave PAW DFT on slabs in the DFT code, with no zero-point terms. A learned potential proposed the structures, r²SCAN+rVV10 converged them, and any other method is a single point on those. This sort of step missed our check against measurements. Against 6 measured barriers to the desorption of H₂ from Si, Ge and diamond, and of HCl and HBr from Ge, with zero-point terms added and the lowest of our mechanisms for each, r²SCAN+rVV10 was off by 0.33 eV on average (15% of their mean size), and too high in 4. On the same structures the error was 0.34 eV (15%) in HSE06-D3(BJ), 0.43 eV (19%) in rev-vdW-DF2, 0.49 eV (21%) in RPBE. Of 8 differences over 0.3 eV between those cases, r²SCAN+rVV10 had the right sign in 8, and was off by 0.63 eV (39%) on average. Most of the references rest on desorption peaks with an assumed prefactor, and are uncertain by about 15%. The largest misses, on diamond, are each for one mechanism. RPBE has no dispersion term, so can put a state that dispersion binds, as it does a large adsorbed molecule, far too high. The methods' agreement is therefore also counted without it. A value “on a cluster” is a hybrid's on the slab, corrected to the named method on a cluster that is cut from it, and so isn't independent of that hybrid's."}], "members": [{"member": "the crystal's own, at neighbouring atoms of two dimers in one row (Si–Cl and Si–H)", "note": "No path was found."}, {"member": "with its top layer of Ge, at neighbouring atoms of two dimers in one row (Ge–Cl and Ge–H)", "note": "No path was found."}, {"member": "with its top three layers of Ge, at neighbouring atoms of two dimers in one row (Ge–Cl and Ge–H)", "note": "Its own record lists a doubt. Its saddle is very loose, or another motion's. The program warned of one of its states in HSE06-D3(BJ).", "r²SCAN+rVV10": 2.47, "HSE06-D3(BJ)": 2.63, "rev-vdW-DF2": 1.72, "RPBE": 1.6}, {"member": "with its top two layers of Ge, at neighbouring atoms of two dimers in one row (Ge–Cl and Ge–H)", "note": "Its own record lists a doubt. Its saddle is very loose, or another motion's.", "r²SCAN+rVV10": 2.08, "HSE06-D3(BJ)": 2.04, "rev-vdW-DF2": 1.69, "RPBE": 1.7, "ωB97M-V on a cluster": 2.11}], "agreement": {"margin": 0.03, "all methods but RPBE and ωB97M-V on a cluster": {"on_each_member's_sign": {"agree": 2, "disagree": 0}, "on_each_pair's_order": {"agree": 0, "disagree": 0, "too_close_to_tell": 1}}, "all methods": {"on_each_member's_sign": {"agree": 2, "disagree": 0}, "on_each_pair's_order": {"agree": 0, "disagree": 1}}, "HSE06-D3(BJ) against r²SCAN+rVV10": {"on_each_member's_sign": {"agree": 2, "disagree": 0}, "on_each_pair's_order": {"agree": 1, "disagree": 0}, "mean_difference": 0.06, "mean_absolute_difference_as_percent_of_the_mean_size": 4.4, "mean_absolute_difference_in_changes_between_members_as_percent_of_their_mean_size": 51.3}, "rev-vdW-DF2 against r²SCAN+rVV10": {"on_each_member's_sign": {"agree": 2, "disagree": 0}, "on_each_pair's_order": {"agree": 0, "disagree": 0, "too_close_to_tell": 1}, "mean_difference": -0.57, "mean_absolute_difference_as_percent_of_the_mean_size": 25.1, "mean_absolute_difference_in_changes_between_members_as_percent_of_their_mean_size": 92.3}, "RPBE against r²SCAN+rVV10": {"on_each_member's_sign": {"agree": 2, "disagree": 0}, "on_each_pair's_order": {"agree": 0, "disagree": 1}, "mean_difference": -0.625, "mean_absolute_difference_as_percent_of_the_mean_size": 27.5, "mean_absolute_difference_in_changes_between_members_as_percent_of_their_mean_size": 125.6}}}, {"quantity": "the largest rise on the whole way from the reactants to the products, any desorption included, in eV", "methods_and_checks": [{"for": ["the crystal's own, at neighbouring atoms of two dimers in one row (Si–Cl and Si–H)", "with its top layer of Ge, at neighbouring atoms of two dimers in one row (Ge–Cl and Ge–H)"], "about": "Plane-wave PAW DFT on slabs in the DFT code, with no zero-point terms. A learned potential proposed the structures, r²SCAN+rVV10 converged them, and any other method is a single point on those. This sort of step missed our check against measurements. Against 6 measured barriers to the desorption of H₂ from Si, Ge and diamond, and of HCl and HBr from Ge, with zero-point terms added and the lowest of our mechanisms for each, r²SCAN+rVV10 was off by 0.33 eV on average (15% of their mean size), and too high in 4. On the same structures the error was 0.34 eV (15%) in HSE06-D3(BJ), 0.43 eV (19%) in rev-vdW-DF2, 0.49 eV (21%) in RPBE. Of 8 differences over 0.3 eV between those cases, r²SCAN+rVV10 had the right sign in 8, and was off by 0.63 eV (39%) on average. Most of the references rest on desorption peaks with an assumed prefactor, and are uncertain by about 15%. The largest misses, on diamond, are each for one mechanism. RPBE has no dispersion term, so can put a state that dispersion binds, as it does a large adsorbed molecule, far too high. The methods' agreement is therefore also counted without it."}, {"for": ["with its top three layers of Ge, at neighbouring atoms of two dimers in one row (Ge–Cl and Ge–H)", "with its top two layers of Ge, at neighbouring atoms of two dimers in one row (Ge–Cl and Ge–H)"], "about": "Plane-wave PAW DFT on slabs in the DFT code, with no zero-point terms. A learned potential proposed the structures, r²SCAN+rVV10 converged them, and any other method is a single point on those. This sort of step missed our check against measurements. Against 6 measured barriers to the desorption of H₂ from Si, Ge and diamond, and of HCl and HBr from Ge, with zero-point terms added and the lowest of our mechanisms for each, r²SCAN+rVV10 was off by 0.33 eV on average (15% of their mean size), and too high in 4. On the same structures the error was 0.34 eV (15%) in HSE06-D3(BJ), 0.43 eV (19%) in rev-vdW-DF2, 0.49 eV (21%) in RPBE. Of 8 differences over 0.3 eV between those cases, r²SCAN+rVV10 had the right sign in 8, and was off by 0.63 eV (39%) on average. Most of the references rest on desorption peaks with an assumed prefactor, and are uncertain by about 15%. The largest misses, on diamond, are each for one mechanism. RPBE has no dispersion term, so can put a state that dispersion binds, as it does a large adsorbed molecule, far too high. The methods' agreement is therefore also counted without it. A value “on a cluster” is a hybrid's on the slab, corrected to the named method on a cluster that is cut from it, and so isn't independent of that hybrid's."}], "members": [{"member": "the crystal's own, at neighbouring atoms of two dimers in one row (Si–Cl and Si–H)", "note": "No path was found."}, {"member": "with its top layer of Ge, at neighbouring atoms of two dimers in one row (Ge–Cl and Ge–H)", "note": "No path was found."}, {"member": "with its top three layers of Ge, at neighbouring atoms of two dimers in one row (Ge–Cl and Ge–H)", "note": "Its own record lists a doubt. Its saddle is very loose, or another motion's. The program warned of one of its states in HSE06-D3(BJ).", "r²SCAN+rVV10": 2.47, "HSE06-D3(BJ)": 2.63, "rev-vdW-DF2": 1.93, "RPBE": 1.63}, {"member": "with its top two layers of Ge, at neighbouring atoms of two dimers in one row (Ge–Cl and Ge–H)", "note": "Its own record lists a doubt.", "r²SCAN+rVV10": 2.42, "HSE06-D3(BJ)": 2.41, "rev-vdW-DF2": 1.99, "RPBE": 1.7, "ωB97M-V on a cluster": 2.51}], "agreement": {"margin": 0.03, "all methods but RPBE and ωB97M-V on a cluster": {"on_each_member's_sign": {"agree": 2, "disagree": 0}, "on_each_pair's_order": {"agree": 0, "disagree": 1}}, "all methods": {"on_each_member's_sign": {"agree": 2, "disagree": 0}, "on_each_pair's_order": {"agree": 0, "disagree": 1}}, "HSE06-D3(BJ) against r²SCAN+rVV10": {"on_each_member's_sign": {"agree": 2, "disagree": 0}, "on_each_pair's_order": {"agree": 1, "disagree": 0}, "mean_difference": 0.075, "mean_absolute_difference_as_percent_of_the_mean_size": 3.5, "mean_absolute_difference_in_changes_between_members_as_percent_of_their_mean_size": 340.0}, "rev-vdW-DF2 against r²SCAN+rVV10": {"on_each_member's_sign": {"agree": 2, "disagree": 0}, "on_each_pair's_order": {"agree": 0, "disagree": 1}, "mean_difference": -0.485, "mean_absolute_difference_as_percent_of_the_mean_size": 19.8, "mean_absolute_difference_in_changes_between_members_as_percent_of_their_mean_size": 220.0}, "RPBE against r²SCAN+rVV10": {"on_each_member's_sign": {"agree": 2, "disagree": 0}, "on_each_pair's_order": {"agree": 0, "disagree": 1}, "mean_difference": -0.78, "mean_absolute_difference_as_percent_of_the_mean_size": 31.9, "mean_absolute_difference_in_changes_between_members_as_percent_of_their_mean_size": 240.0}}}, {"quantity": "the reaction energy, in eV", "methods_and_checks": [{"for": ["the crystal's own, at neighbouring atoms of two dimers in one row (Si–Cl and Si–H)", "with its top layer of Ge, at neighbouring atoms of two dimers in one row (Ge–Cl and Ge–H)"], "about": "Plane-wave PAW DFT on slabs in the DFT code, with no zero-point terms. A learned potential proposed the structures, r²SCAN+rVV10 converged them, and any other method is a single point on those. This sort of step missed our check against measurements. Against 6 measured barriers to the desorption of H₂ from Si, Ge and diamond, and of HCl and HBr from Ge, with zero-point terms added and the lowest of our mechanisms for each, r²SCAN+rVV10 was off by 0.33 eV on average (15% of their mean size), and too high in 4. On the same structures the error was 0.34 eV (15%) in HSE06-D3(BJ), 0.43 eV (19%) in rev-vdW-DF2, 0.49 eV (21%) in RPBE. Of 8 differences over 0.3 eV between those cases, r²SCAN+rVV10 had the right sign in 8, and was off by 0.63 eV (39%) on average. Most of the references rest on desorption peaks with an assumed prefactor, and are uncertain by about 15%. The largest misses, on diamond, are each for one mechanism. RPBE has no dispersion term, so can put a state that dispersion binds, as it does a large adsorbed molecule, far too high. The methods' agreement is therefore also counted without it."}, {"for": ["with its top three layers of Ge, at neighbouring atoms of two dimers in one row (Ge–Cl and Ge–H)", "with its top two layers of Ge, at neighbouring atoms of two dimers in one row (Ge–Cl and Ge–H)"], "about": "Plane-wave PAW DFT on slabs in the DFT code, with no zero-point terms. A learned potential proposed the structures, r²SCAN+rVV10 converged them, and any other method is a single point on those. This sort of step missed our check against measurements. Against 6 measured barriers to the desorption of H₂ from Si, Ge and diamond, and of HCl and HBr from Ge, with zero-point terms added and the lowest of our mechanisms for each, r²SCAN+rVV10 was off by 0.33 eV on average (15% of their mean size), and too high in 4. On the same structures the error was 0.34 eV (15%) in HSE06-D3(BJ), 0.43 eV (19%) in rev-vdW-DF2, 0.49 eV (21%) in RPBE. Of 8 differences over 0.3 eV between those cases, r²SCAN+rVV10 had the right sign in 8, and was off by 0.63 eV (39%) on average. Most of the references rest on desorption peaks with an assumed prefactor, and are uncertain by about 15%. The largest misses, on diamond, are each for one mechanism. RPBE has no dispersion term, so can put a state that dispersion binds, as it does a large adsorbed molecule, far too high. The methods' agreement is therefore also counted without it. A value “on a cluster” is a hybrid's on the slab, corrected to the named method on a cluster that is cut from it, and so isn't independent of that hybrid's."}], "members": [{"member": "the crystal's own, at neighbouring atoms of two dimers in one row (Si–Cl and Si–H)", "r²SCAN+rVV10": 3.16, "HSE06-D3(BJ)": 3.15, "rev-vdW-DF2": 3.1, "RPBE": 2.75, "ωB97M-V": 3.51}, {"member": "with its top layer of Ge, at neighbouring atoms of two dimers in one row (Ge–Cl and Ge–H)", "r²SCAN+rVV10": 2.41, "HSE06-D3(BJ)": 2.44, "rev-vdW-DF2": 2.24, "RPBE": 1.92}, {"member": "with its top three layers of Ge, at neighbouring atoms of two dimers in one row (Ge–Cl and Ge–H)", "note": "Its own record lists a doubt.", "r²SCAN+rVV10": 2.38, "HSE06-D3(BJ)": 2.38, "rev-vdW-DF2": 1.93, "RPBE": 1.63, "ωB97M-V on a cluster": 2.47}, {"member": "with its top two layers of Ge, at neighbouring atoms of two dimers in one row (Ge–Cl and Ge–H)", "note": "Its own record lists a doubt.", "r²SCAN+rVV10": 2.42, "HSE06-D3(BJ)": 2.41, "rev-vdW-DF2": 1.99, "RPBE": 1.7, "ωB97M-V on a cluster": 2.51}], "agreement": {"margin": 0.03, "all methods but RPBE and ωB97M-V on a cluster": {"on_each_member's_sign": {"agree": 4, "disagree": 0}, "on_each_pair's_order": {"agree": 3, "disagree": 0, "too_close_to_tell": 3}}, "all methods": {"on_each_member's_sign": {"agree": 4, "disagree": 0}, "on_each_pair's_order": {"agree": 3, "disagree": 0, "too_close_to_tell": 3}}, "HSE06-D3(BJ) against r²SCAN+rVV10": {"on_each_member's_sign": {"agree": 4, "disagree": 0}, "on_each_pair's_order": {"agree": 3, "disagree": 0, "too_close_to_tell": 3}, "mean_difference": 0.0025, "mean_absolute_difference_as_percent_of_the_mean_size": 0.5, "mean_absolute_difference_in_changes_between_members_as_percent_of_their_mean_size": 5.5}, "rev-vdW-DF2 against r²SCAN+rVV10": {"on_each_member's_sign": {"agree": 4, "disagree": 0}, "on_each_pair's_order": {"agree": 4, "disagree": 0, "too_close_to_tell": 2}, "mean_difference": -0.277, "mean_absolute_difference_as_percent_of_the_mean_size": 10.7, "mean_absolute_difference_in_changes_between_members_as_percent_of_their_mean_size": 60.9}, "RPBE against r²SCAN+rVV10": {"on_each_member's_sign": {"agree": 4, "disagree": 0}, "on_each_pair's_order": {"agree": 4, "disagree": 0, "too_close_to_tell": 2}, "mean_difference": -0.593, "mean_absolute_difference_as_percent_of_the_mean_size": 22.9, "mean_absolute_difference_in_changes_between_members_as_percent_of_their_mean_size": 53.2}, "ωB97M-V on a cluster against r²SCAN+rVV10": {"on_each_member's_sign": {"agree": 2, "disagree": 0}, "on_each_pair's_order": {"agree": 1, "disagree": 0}, "mean_difference": 0.09, "mean_absolute_difference_as_percent_of_the_mean_size": 3.8, "mean_absolute_difference_in_changes_between_members_as_percent_of_their_mean_size": 0.0}}}]}